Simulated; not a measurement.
{"what": "Modifying a surface, as before an etch: added Br, on bare Rh(111)", "coverage": "3 Br atoms in the cell, which is 4.0 per nm², or 1/4 for each (1×1) cell of the unreconstructed face", "series": "The coverage changes, through 1, 3, 4, 6, 9 and 12 in the cell.", "method": "Plane-wave PAW DFT in our DFT code, with a smooth cutoff centred on 570 eV, a shifted 4×4 mesh, a dipole correction, and Gaussian smearing of 0.2 eV, extrapolated to zero. Slabs and gases were relaxed in r²SCAN+rVV10. RPBE and rev-vdW-DF2 are single points on the r²SCAN+rVV10 structures and lattice, and of those only rev-vdW-DF2 has dispersion. The cell keeps the untreated lattice, so a modified layer can be strained. Energies have no zero-point, thermal or spin–orbit terms, and none is a barrier. Each slab's energy had a search for lower electronic states, spin-polarised ones included. Each gas is the lowest of a few shapes, in each functional's own lowest spin, which needn't be the measured ground state.", "starting_surface": "Rh₆₀, over 74.6 Å². The slab was cut from the bulk crystal, with 5 atomic layers. The lowest 2 are held at the bulk's places.", "search": "Basin hopping with short anneals, on the learned potentials PET-MAD-XS and PET-MAD-S (1.6), which have no spin, tried 9,436 structures, with the added atoms on the surface, in its bonds and beneath it. The lowest structures with other added elements were also tried here, first on a learned potential. The surface's own atoms could move, but none was added or lost. A structure didn't count if a molecule had come off, if two like added atoms had bonded, if one lay among the held atoms, or if it stood over 6 Å above the starting top. DFT calculated 16 of them and relaxed 5, with PET-MAD-S choosing the optimiser's steps. The lowest in this cell needn't be the real surface's form, nor one that it can reach.", "known_errors": "This kind's check against measurements passed for structures, and missed for energies and levels. In r²SCAN+rVV10, 25 bond lengths of adatoms on metals, Si and Ge were off by a mean 1.3% (0.03 Å), and the commonest site was right in all 30 layers, though for I on Ni(100) the lowest structure was a rebuilt one, and not the measured overlayer. It overbound H, O, Cl and I on metals by a mean 12% of the bond to the free atom (0.41 eV in 14 cases, against a mark of 8%), and by 28% in the four with a halogen. On those 14, rev-vdW-DF2 erred by 12% and RPBE by 5%. They take the lowest calculated coverage, which can be below the measured one. In r²SCAN+rVV10, eight changes of a work function, ionisation energy or electron affinity were off by a mean 38% (0.51 eV, against a mark of 25%), and 11 of 12 measured signs were right. The largest error was 87% (2.6 eV), for O on diamond, where the search found a rebuilt layer that the real surface needn't have. Against nine measured enthalpies of reactions among main-group gases, the bare electronic energies were off by a mean 2% (0.16 eV) in r²SCAN+rVV10, 8% in RPBE, 5% in rev-vdW-DF2 and 2% in HSE06. Against four of tungsten's fluorides, which also lack spin–orbit coupling, r²SCAN+rVV10 overbound by a mean 7% (0.9 eV). Removal energies haven't been checked against measurements, and aren't etch rates. They can jump by several eV between coverages, with how well the hole heals. Of about 1,600 whose remaining atoms another calculation also reached, a fifth were over 10% lower with the rest in its lowest known form. RPBE's removal energies can be far below the others'. In one test each on Si, TiN and HfO₂, relaxing the slabs in RPBE at its own volume raised them by 1, 5 and 19% (up to 0.65 eV), which closed under a fifth of that difference. A second search, twice as hard and from another seed, ended over 0.05 eV a cell above or below the first in 3 of 78 plain overlayers, and in 33 of 76 rebuilt layers. Those 33 differed by a median 3% of the mean reaction energy (0.04 eV), and four by over 10%. On the same structures and one k-point, VASP differed from our DFT code by a mean 0.7% in both 173 reaction energies (0.01 eV) and 100 removal energies (0.03 eV).", "doubts": ["Some of these results are doubtful; see the notes after them."], "lowest_structure_in_r²SCAN+rVV10": "The added atoms lie on the surface, and break none of its back bonds.", "reaction_energies_eV (negative is downhill)": [{"reaction": "1/2 Br₂(g) → Br(surface)", "mean_from_the_starting_surface": {"r²SCAN+rVV10": -2.41, "RPBE": -1.55, "rev-vdW-DF2": -2.11}, "methods_on_its_sign": "they agree", "mean_from_1_to_3_in_the_cell": {"r²SCAN+rVV10": -2.4, "RPBE": -1.53, "rev-vdW-DF2": -2.09}}, {"reaction": "Br(g) → Br(surface)", "mean_from_the_starting_surface": {"r²SCAN+rVV10": -3.57, "RPBE": -2.66, "rev-vdW-DF2": -3.35}, "methods_on_its_sign": "they agree"}, {"reaction": "HBr(g) → Br(surface) + 1/2 H₂(g)", "mean_from_the_starting_surface": {"r²SCAN+rVV10": -1.88, "RPBE": -1.07, "rev-vdW-DF2": -1.67}, "methods_on_its_sign": "they agree"}], "taking_off_an_atom": {"about": "The energy to take one atom of the surface into the gas, alone or with ligands from within 5 Å. PET-MAD-S ranked up to 12 unlike atoms that have enough within that reach, mostly with only their own and the nearest others, and DFT relaxed what the easiest of those left behind. That had no further search, so each value is an upper bound on its reaction's energy in this cell. A lone atom was taken from a modified site. Bonds and moves are net changes, since a like atom can drop into the hole. Only these products were tried.", "from_this_surface": [{"leaves_as": "Rh(g)", "its_unpaired_electrons_in_r²SCAN+rVV10": 3, "energy_eV": {"r²SCAN+rVV10": 6.99, "RPBE": 5.8, "rev-vdW-DF2": 7.19}, "methods_on_the_sign": "they agree", "bonds_cut": {"Rh–Rh": 9, "Rh–Br": 1}, "atoms_tried": 1, "largest_move_of_the_rest_Å": 0.1, "doubts": ["Some of these results are doubtful; see the notes after them."], "notes_on_the_results": {"doubts": ["It's magnetic in r²SCAN+rVV10 (6.2 μB over all atoms) but hardly or not at all in RPBE, so that may be r²SCAN's known excess of magnetism."]}}, {"leaves_as": "RhBr₃(g)", "its_unpaired_electrons_in_r²SCAN+rVV10": 2, "energy_eV": {"r²SCAN+rVV10": 8.92, "RPBE": 5.84, "rev-vdW-DF2": 8.25}, "methods_on_the_sign": "they agree", "bonds_cut": {"Rh–Rh": 9, "Rh–Br": 8}, "its_ligands": "It had 1 of its 3 ligands, and took 2 from other atoms.", "atoms_tried": 2, "largest_move_of_the_rest_Å": 0.07, "doubts": ["Some of these results are doubtful; see the notes after them."], "notes_on_the_results": {"doubts": ["It's magnetic in r²SCAN+rVV10 (10.7 μB over all atoms) but hardly or not at all in RPBE, so that may be r²SCAN's known excess of magnetism.", "In r²SCAN+rVV10 the program warned of: unconfirmed state.", "In RPBE the program warned of: unconfirmed state.", "In rev-vdW-DF2 the program warned of: unconfirmed state."]}}], "from_the_starting_surface": [{"leaves_as": "Rh(g)", "its_unpaired_electrons_in_r²SCAN+rVV10": 3, "energy_eV": {"r²SCAN+rVV10": 7.18, "RPBE": 6.11, "rev-vdW-DF2": 7.41}, "methods_on_the_sign": "they agree", "bonds_cut": {"Rh–Rh": 9}, "atoms_tried": 1, "largest_move_of_the_rest_Å": 0.04, "doubts": ["Some of these results are doubtful; see the notes after them."], "notes_on_the_results": {"doubts": ["It's magnetic in r²SCAN+rVV10 (10.7 μB over all atoms) but hardly or not at all in RPBE, so that may be r²SCAN's known excess of magnetism.", "In r²SCAN+rVV10 the program warned of: unconfirmed state.", "In RPBE the program warned of: unconfirmed state.", "In rev-vdW-DF2 the program warned of: unconfirmed state."]}}]}, "the_modified_layer": {"about": "All in r²SCAN+rVV10, as means over each group. For the surface's own atoms, two numbers are the values before and after the modification. Bonds are judged by distance. A back bond joins two of the starting surface's atoms, other than H and terminal groups, and counts as broken once it's 25% longer or another atom has gone into it. ICOHP (more negative for a stronger covalent bond, and not a bond energy) and the bond order ICOBI come from our DFT code's own, still provisional projection, and compare only between bonds of the same elements. Bader's charges are left out where their basins are in doubt. Löwdin's depend on the projection, and show only trends.", "added_atoms": [{"atoms": "3 Br, bonded to 3 Rh, in an fcc hollow", "height_over_those_Å": 2.01, "Bader_charge_e": -0.3, "Löwdin_charge_e": -0.15, "Br–Rh": {"length_Å": 2.556, "ICOHP_eV": -1.73, "ICOBI": 0.27}}], "lowest_and_highest_added_atom_over_the_starting_top_Å": [2.04, 2.04], "mean_distance_to_the_nearest_like_added_atom_Å": {"Br": 5.36}, "the_surface's_atoms": [{"atoms": "9 Rh, bonded to 1 Br of the added atoms", "rise_Å": 0.02, "Bader_charge_e": [-0.05, 0.06], "change_of_Löwdin_charge_e": 0.07, "size_of_the_Hirshfeld_moment_μB": [0.26, 0.01], "back_bonds_an_atom": {"before": 9.0, "kept": 9.0}, "kept_back_bonds": {"to": "Rh", "length_Å": [2.668, 2.672], "ICOHP_eV": [-1.27, -1.21], "ICOBI": [0.255, 0.234]}}], "broken_back_bonds_in_the_cell": 0, "the_cell's_net_and_summed_absolute_moments_μB": {"before": [8.81, 10.3], "after": [4.31, 6.1], "note": "5.2 of that last sum lies on the held atoms at the slab's back, and not in the modified layer."}}, "levels_eV": {"work_function_before_and_after": {"r²SCAN+rVV10": [5.24, 4.84], "RPBE": [4.99, 4.57], "rev-vdW-DF2": [5.44, 4.88]}, "its_change": {"r²SCAN+rVV10": -0.4, "RPBE": -0.42, "rev-vdW-DF2": -0.56}}, "other_structures": {"others_that_r²SCAN+rVV10_relaxed_to_within_0.01_to_0.2_eV_a_cell": 2, "some_with_other_sites_or_bonds (which needn't be the next lowest)": [{"r²SCAN+rVV10_energy_above_this_one_eV_a_cell": 0.24, "added_atoms": "3 Br bonded to 3 Rh, in an hcp hollow. Broken bonds of the surface's own: 0."}, {"r²SCAN+rVV10_energy_above_this_one_eV_a_cell": 0.9, "added_atoms": "3 Br bonded to 3 Rh. Broken bonds of the surface's own: 24. New ones: 24."}]}, "structure": {"about": "Relaxed in r²SCAN+rVV10, in Cartesian Å, and without its 36 deepest atoms.", "cell": [[9.279, 0.0, 0.0], [-4.639, 8.036, 0.0], [0.0, 0.0, 28.0]], "added": ["Br 6.96 4.02 12.74", "Br 2.32 1.34 12.74", "Br 2.32 6.70 12.74"], "others": ["Rh -3.11 5.38 10.72", "Rh 1.53 2.70 10.72", "Rh 6.17 0.02 10.72", "Rh 3.89 1.34 10.72", "Rh -3.11 8.01 10.72", "Rh -0.75 4.02 10.72", "Rh 1.53 5.33 10.72", "Rh 3.89 6.70 10.72", "Rh 6.17 2.66 10.72", "Rh -0.77 1.34 10.67", "Rh -0.77 6.70 10.67", "Rh 3.87 4.02 10.67", "Rh 5.41 6.70 8.61", "Rh 0.77 4.02 8.61", "Rh 5.41 1.34 8.61", "Rh -1.55 5.36 8.54", "Rh 3.09 2.68 8.54", "Rh 7.73 0.00 8.54", "Rh 0.77 1.34 8.54", "Rh 7.73 2.68 8.54", "Rh -1.55 8.03 8.54", "Rh 0.77 6.70 8.54", "Rh 3.09 5.36 8.54", "Rh 5.41 4.02 8.54"]}, "notes_on_the_results": {"doubts": ["It's magnetic in r²SCAN+rVV10 (6.1 μB over all atoms) but hardly or not at all in RPBE, so that may be r²SCAN's known excess of magnetism.", "Of the starting surface: It's magnetic in r²SCAN+rVV10 (10.3 μB over all atoms) but hardly or not at all in RPBE, so that may be r²SCAN's known excess of magnetism."]}, "run_times": ["r²SCAN+rVV10 relaxation of the starting surface in our DFT code, with other functionals' single points (60 atoms): 2,460 s on 16 vCPUs (AMD EPYC).", "r²SCAN+rVV10 relaxations of a gas in our DFT code, with other functionals' single points, 6 runs (1 to 4 atoms): 29 to 2,621 s each on 8 vCPUs (AMD EPYC).", "relaxations with the treatment undone, on the learned potential PET-MAD-S (1.6): 20 s on 32 vCPUs (AMD EPYC).", "r²SCAN+rVV10 relaxations of the surfaces that products leave behind, in our DFT code, with other functionals' single points, 2 runs (59 to 62 atoms): 1,596 to 3,223 s each on 32 vCPUs (AMD EPYC).", "basin hopping on the learned potentials PET-MAD-XS and PET-MAD-S (1.6), 2 runs (63 atoms): 632 to 947 s each on 16 vCPUs (AMD EPYC).", "r²SCAN+rVV10 relaxations of a coverage's candidates in our DFT code, with other functionals' single points (63 atoms): 7,439 s on 32 vCPUs (AMD EPYC).", "relaxations with a learned potential, and not DFT, 2 runs (63 atoms): 1 s each on one shared H100."]}